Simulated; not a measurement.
{"formula": "Si2ON2", "space_group": "Cmc2_1", "property": "a dopant's or impurity's charge states, levels and formation energy", "of": {"defect": "interstitial As"}, "series": ["Guests between the atoms in Si2ON2 (Cmc2_1)", "As between the atoms in different crystals"], "results": {"r²SCAN": {"method": {"name": "r²SCAN supercell at one k-point, searched from several starting structures in PBEsol, with more supplied afterwards, corrected for its size, and set against HSE06's band edges, with the energies of the states that are stable or nearly so from a larger supercell of 160 atoms", "program": "VASP 6.6.1 for the supercells and the alignment of the band edges, and our DFT code for the host's permittivities, gap in HSE06 and competing phases, with our own scripts for the search, the relaxations and the size correction", "known_error": "As it's run here, against 10 measured levels of interstitials (all in Si or Ge), this method was 0.08 eV off on average, or 7% of the gap (18% at worst), where guessing mid-gap is 27% off. Any that it didn't find in the gap (2) count as at its edge. That passed our mark. The tests of the method as it's run here weren't blind: the calculation, and our rules for which values count, were refined after results on those cases had been seen, though nothing was fitted to them. Formation energies were checked only for 8 interstitial 3d metals in Si, and were 0.43 eV (16%) from measured ones on average, and mostly too low.", "formation_energies": "They are VASP's, all lowered by 0.03 eV, which is our DFT code's difference from it on single points at a charge of +1, each with its own elements. That is because VASP's PAW files here are lighter."}, "values": {"host_band_gap_in_HSE06_eV": 6.62, "stable_charges": [3, 2, 1, 0, -1, -3], "further_charges_may_be_stable": true, "transition_levels": [{"charges": "+3/+2", "above_valence_band_eV": 0.41, "below_conduction_band_eV": 6.2}, {"charges": "+2/+1", "above_valence_band_eV": 1.76, "below_conduction_band_eV": 4.86}, {"charges": "+1/0", "above_valence_band_eV": 3.33, "below_conduction_band_eV": 3.29}, {"charges": "0/-1", "above_valence_band_eV": 3.81, "below_conduction_band_eV": 2.8}, {"charges": "-1/-3", "above_valence_band_eV": 4.76, "below_conduction_band_eV": 1.85}], "formation_energy_with_fermi_level_at_valence_band_top_eV": {"+3": 0.01, "+2": 0.42, "+1": 2.18, "0": 5.51, "-1": 9.32, "-2": 14.5, "-3": 18.85}, "formation_energy_with_fermi_level_in_mid_gap_eV": 5.49, "growth_for_these_energies": {"favours_the_defect": "most", "chemical_potentials_from_elements_at_0_K_eV": {"As": 0.0}, "in_equilibrium_with": ["elemental As"]}, "unpaired_electrons": {"+3": 0, "+2": 1, "+1": 0, "0": 1, "-1": 0, "-3": 0}}, "bader_charges": {"method": "Bader's partition of r²SCAN's density in our DFT code, on VASP's structures and spins, in units of e. They are usually much smaller than formal charges.", "by_the_cell's_charge": {"+3": {"guest": 1.53, "nearest_neighbours": [{"element": "O", "count": 2, "mean_charge": -1.59, "in_the_perfect_crystal": -1.7}, {"element": "N", "count": 2, "mean_charge": -2.15, "in_the_perfect_crystal": -2.41}]}, "+2": {"guest": 1.04, "nearest_neighbours": [{"element": "O", "count": 1, "mean_charge": -1.61, "in_the_perfect_crystal": -1.7}, {"element": "N", "count": 2, "mean_charge": -2.26, "in_the_perfect_crystal": -2.41}]}, "+1": {"guest": 0.47, "nearest_neighbours": [{"element": "O", "count": 1, "mean_charge": -1.65, "in_the_perfect_crystal": -1.7}, {"element": "N", "count": 4, "mean_charge": -2.34, "in_the_perfect_crystal": -2.41}]}, "0": {"guest": 0.03, "nearest_neighbours": [{"element": "O", "count": 2, "mean_charge": -1.65, "in_the_perfect_crystal": -1.7}]}, "−1": {"guest": -0.47, "nearest_neighbours": [{"element": "O", "count": 1, "mean_charge": -1.39, "in_the_perfect_crystal": -1.7}]}, "−3": {"guest": -1.72, "nearest_neighbours": [{"element": "Si", "count": 2, "mean_charge": 2.9, "in_the_perfect_crystal": 3.26}]}}}, "second_code": {"method": "Our DFT code repeated the stable states in r²SCAN as single points on VASP's structures and spins, with its own PAW files and its own energies of the elements. It then searched each for a lower electronic state, with the spin free and the atoms held. The structures, the band edges, any change in a larger supercell and any hydrogen-like estimate are taken from the first calculation, so those aren't checked.", "levels_above_valence_band": {"(+3/+2)": {"VASP_eV": 0.41, "dft_eV": 0.47, "difference_as_percent_of_the_gap": 0.9}, "(+2/+1)": {"VASP_eV": 1.76, "dft_eV": 1.76, "difference_as_percent_of_the_gap": 0.0}, "(+1/0)": {"VASP_eV": 3.33, "dft_eV": 3.34, "difference_as_percent_of_the_gap": 0.2}, "(0/−1)": {"VASP_eV": 3.81, "dft_eV": 3.78, "difference_as_percent_of_the_gap": -0.5}, "(−1/−3)": {"VASP_eV": 4.76, "dft_eV": 4.75, "difference_as_percent_of_the_gap": -0.3}}, "formation_energy_from_the_elements_in_mid_gap": {"VASP_eV": 5.51, "dft_eV": 5.49, "difference_as_percent": -0.5}, "search_by_charge": {"+3": "It found no state more than 0.05 eV lower.", "+2": "It found no state more than 0.05 eV lower.", "+1": "It found no state more than 0.05 eV lower.", "0": "It found no state more than 0.05 eV lower.", "−1": "It found no state more than 0.05 eV lower.", "−3": "It found no state more than 0.05 eV lower."}}, "g0w0": {"method": "Our DFT code ran G₀W₀ from r²SCAN, without spin–orbit coupling, on the host's own cell, with a k-mesh of 3×3×3, and on the defect's closed shells, with the supercell's 80 sites and one k-point. A closed shell's quasiparticle gives the level with the atoms held, and our own code corrects that for the cell's size, taking its charge as a point. VASP's energy of the relaxation that follows is added where an electron leaves, and subtracted where one arrives. A level that takes several electrons at once is the mean of its steps. These levels weren't converged in the cell's size or checked against measurements, and a d or f level can depend strongly on the functional from which G₀W₀ starts.", "host's_gap_eV": 7.62, "levels": {"(+3/+2)": {"r²SCAN's_level_as_percent_of_HSE06's_gap": 6, "G₀W₀'s_level_above_its_valence_band_eV": 0.87, "as_percent_of_its_gap": 11, "steps": [{"from_charge": 3, "to_charge": 2, "G₀W₀'s_level_with_the_atoms_held_eV": 2.62, "r²SCAN's_relaxation_energy_eV": 1.83, "change_in_a_larger_supercell_eV": 0.09}]}, "(+2/+1)": {"r²SCAN's_level_as_percent_of_HSE06's_gap": 27, "G₀W₀'s_level_above_its_valence_band_eV": 2.25, "as_percent_of_its_gap": 30, "steps": [{"from_charge": 1, "to_charge": 2, "G₀W₀'s_level_with_the_atoms_held_eV": 1.36, "r²SCAN's_relaxation_energy_eV": 0.84, "change_in_a_larger_supercell_eV": 0.05}]}, "(+1/0)": {"r²SCAN's_level_as_percent_of_HSE06's_gap": 50, "G₀W₀'s_level_above_its_valence_band_eV": 3.9, "as_percent_of_its_gap": 51, "steps": [{"from_charge": 1, "to_charge": 0, "G₀W₀'s_level_with_the_atoms_held_eV": 5.77, "r²SCAN's_relaxation_energy_eV": 1.79, "change_in_a_larger_supercell_eV": -0.08}]}, "(0/−1)": {"r²SCAN's_level_as_percent_of_HSE06's_gap": 58, "G₀W₀'s_level_above_its_valence_band_eV": 4.28, "as_percent_of_its_gap": 56, "steps": [{"from_charge": -1, "to_charge": 0, "G₀W₀'s_level_with_the_atoms_held_eV": 1.95, "r²SCAN's_relaxation_energy_eV": 2.33}]}, "(−1/−3)": {"r²SCAN's_level_as_percent_of_HSE06's_gap": 72, "G₀W₀'s_level_above_its_valence_band_eV": 5.47, "as_percent_of_its_gap": 72, "steps": [{"from_charge": -1, "to_charge": -2, "G₀W₀'s_level_with_the_atoms_held_eV": 8.01, "r²SCAN's_relaxation_energy_eV": 2.15, "change_in_a_larger_supercell_eV": 0.05}, {"from_charge": -3, "to_charge": -2, "G₀W₀'s_level_with_the_atoms_held_eV": 4.12, "r²SCAN's_relaxation_energy_eV": 0.34, "change_in_a_larger_supercell_eV": 0.56}]}}}}, "HSE06": {"method": {"name": "HSE06 supercell at one k-point, with the atoms relaxed from where r²SCAN left them after a search in PBEsol, and from the structures that were supplied afterwards, and corrected for its size, with r²SCAN's changes of energy in a larger supercell of 160 atoms", "program": "Our DFT code, after the semilocal runs in VASP 6.6.1, with our own scripts for the search, the relaxations and the size correction", "known_error": "As it's run here, against 9 measured levels of interstitials (all in Si or Ge), this method was 0.13 eV off on average, or 12% of the gap (28% at worst), where guessing mid-gap is 26% off. Any that it didn't find in the gap (2) count as at its edge. That missed our pass mark, since it lacked over a fifth of the levels. It gave no value for 1 more. The tests of the method as it's run here weren't blind: the calculation, and our rules for which values count, were refined after results on those cases had been seen, though nothing was fitted to them."}, "values": {"host_band_gap_eV": 6.6, "stable_charges": [3, 2, 1, 0, -1, -3], "further_charges_may_be_stable": true, "transition_levels": [{"charges": "+3/+2", "above_valence_band_eV": 0.39, "below_conduction_band_eV": 6.21}, {"charges": "+2/+1", "above_valence_band_eV": 1.65, "below_conduction_band_eV": 4.94}, {"charges": "+1/0", "above_valence_band_eV": 3.32, "below_conduction_band_eV": 3.27}, {"charges": "0/-1", "above_valence_band_eV": 3.78, "below_conduction_band_eV": 2.82}, {"charges": "-1/-3", "above_valence_band_eV": 4.72, "below_conduction_band_eV": 1.88}]}}, "DD-RSH-CAM": {"method": {"name": "DD-RSH-CAM supercell at one k-point, with the atoms relaxed from where r²SCAN left them after a search in PBEsol, and from the structures that were supplied afterwards, and corrected for its size, with r²SCAN's changes of energy in a larger supercell of 160 atoms", "program": "Our DFT code, after the semilocal runs in VASP 6.6.1, with our own scripts for the search, the relaxations and the size correction", "known_error": "As it's run here, against 9 measured levels of interstitials (all in Si or Ge), this method was 0.23 eV off on average, or 20% of the gap (54% at worst), and mostly too high, where guessing mid-gap is 26% off. Any that it didn't find in the gap (2) count as at its edge. That missed our pass mark, since it lacked over a fifth of the levels. It gave no value for 1 more. The tests of the method as it's run here weren't blind: the calculation, and our rules for which values count, were refined after results on those cases had been seen, though nothing was fitted to them."}, "values": {"host_band_gap_eV": 8.13, "stable_charges": [3, 2, 1, 0, -1, -3], "further_charges_may_be_stable": true, "transition_levels": [{"charges": "+3/+2", "above_valence_band_eV": 1.09, "below_conduction_band_eV": 7.04}, {"charges": "+2/+1", "above_valence_band_eV": 2.61, "below_conduction_band_eV": 5.52}, {"charges": "+1/0", "above_valence_band_eV": 4.41, "below_conduction_band_eV": 3.72}, {"charges": "0/-1", "above_valence_band_eV": 4.79, "below_conduction_band_eV": 3.34}, {"charges": "-1/-3", "above_valence_band_eV": 5.82, "below_conduction_band_eV": 2.3}]}}}, "agreement": "The functionals r²SCAN, HSE06 and DD-RSH-CAM agree that this defect can turn positive (a donor level) or negative (an acceptor level), and that it is stable at a charge of +3, +2, +1, 0, −1 and −3. A level counts here however deep it is, and needn't dope the crystal. Further charges may be stable in each. Of the levels that can be compared, (+3/+2) differs most: r²SCAN, HSE06 and DD-RSH-CAM put it 6%, 6% and 13% of the way up their gaps, and differ by 7% of the gap. These results aren't independent: they share the structures that were supplied, the hybrids otherwise start from r²SCAN's structures and spins, or from each other's, and try no other charge, and r²SCAN takes HSE06's band edges.", "formation_energy_from_the_elements_in_mid_gap": {"about": "The guest comes from its element at 0 K, and any atom that it replaces returns to its own, so no compound limits their chemical potentials. The Fermi level is in the middle of HSE06's gap, and each method has its own lowest charge there. The elements have r²SCAN's structures and magnetic orders in each method, but for weak moments and moves worth under 0.05 eV, and any change that r²SCAN found in a larger supercell is added in each. Unless it's noted otherwise, the r²SCAN and rev-vdW-DF2 values are VASP's, shifted by our DFT code's difference from it on single points in r²SCAN. The HSE06 value comes from the same code and supercells as its levels, with no dispersion forces. The rev-vdW-DF2 value comes from single points in VASP on r²SCAN's structures and spins, at each charge within 0.5 eV of the lowest in r²SCAN. HSE06's and rev-vdW-DF2's formation energies haven't been checked against measurements.", "r²SCAN": {"program": "VASP, shifted towards our DFT code", "charge": 1, "energy_eV": 5.49}, "HSE06": {"program": "our DFT code", "charge": 1, "energy_eV": 5.54, "by_charge_with_fermi_level_at_valence_band_top_eV": {"+3": 0.2, "+2": 0.59, "+1": 2.24, "0": 5.57, "−1": 9.34, "−3": 18.78}}, "rev-vdW-DF2": {"program": "VASP, shifted towards our DFT code", "charge": 1, "energy_eV": 4.96}, "agreement": {"on_the_sign": "they agree", "spread_eV": 0.58, "spread_as_percent_of_the_mean_size": 11}}, "explaining_quantities": {"about": "These are for the first supercell, and the charges that came out stable, except those whose energy is only an estimate. Each functional relaxes from the last one's structure, and stops once it's predicted to gain under 8 meV more (16 in r²SCAN, after its first step), so distances may be a few hundredths of an Å off its own minimum, or still the last one's. One k-point can split bonds that should be equal, by as much as 6% for a soft centre in a narrow gap, and so a splitting of that size doesn't show a real distortion. A guest's move off its site may be false too. Orbitals are Kohn–Sham ones at the supercell's one k-point, which misses the band edges, and count from that functional's own valence-band top with no correction for the cell's charge, so they aren't transition levels. The nearest atoms needn't all be bonded.", "host_band_edges_on_r²SCAN's_structure_with_the_mean_potentials_aligned": {"r²SCAN": {"valence_band_top_eV": 0.0, "conduction_band_bottom_eV": 5.63}, "HSE06": {"valence_band_top_eV": -0.72, "conduction_band_bottom_eV": 5.9}}, "host_static_permittivity_in_r²SCAN_principal_values": [5.4, 6.1, 6.5], "r²SCAN": {"moments_and_shares": "within VASP's atomic spheres", "by_charge": {"+3": {"nearest_atoms_Å": {"N": [2.12, 2.12], "O": [2.2, 2.28, 2.62]}, "largest_move_of_a_host_atom_Å": 0.3, "the_cell's_moment_μB": 0, "highest_filled_orbital": {"eV": -0.28, "percent_on_the_guest": 0}, "lowest_empty_orbital": {"eV": 2.26, "percent_on_the_guest": 58}}, "+2": {"nearest_atoms_Å": {"O": [2.1, 2.63], "N": [2.23, 2.37]}, "largest_move_of_a_host_atom_Å": 0.27, "the_cell's_moment_μB": 1, "moment_on_the_guest_μB": 0.44, "highest_filled_orbital": {"eV": 0.33, "percent_on_the_guest": 60}, "lowest_empty_orbital": {"eV": 2.02, "percent_on_the_guest": 71}}, "+1": {"nearest_atoms_Å": {"O": [2.21], "N": [2.26, 2.37, 2.69, 2.75]}, "largest_move_of_a_host_atom_Å": 0.49, "the_cell's_moment_μB": 0, "highest_filled_orbital": {"eV": 1.71, "percent_on_the_guest": 71}, "lowest_empty_orbital": {"eV": 4.16, "percent_on_the_guest": 59}}, "0": {"nearest_atoms_Å": {"O": [2.11, 2.26], "Si": [2.6, 2.6]}, "largest_move_of_a_host_atom_Å": 0.32, "the_cell's_moment_μB": 1, "moment_on_the_guest_μB": 0.41, "highest_filled_orbital": {"eV": 2.29, "percent_on_the_guest": 58}, "lowest_empty_orbital": {"eV": 3.53, "percent_on_the_guest": 70}}, "-1": {"nearest_atoms_Å": {"O": [1.8], "Si": [2.27, 2.27], "N": [2.9]}, "largest_move_of_a_host_atom_Å": 2.26, "the_cell's_moment_μB": 0, "highest_filled_orbital": {"eV": 1.14, "percent_on_the_guest": 37}, "lowest_empty_orbital": {"eV": 5.29, "percent_on_the_guest": 35}}, "-3": {"nearest_atoms_Å": {"Si": [2.18, 2.18], "N": [2.88, 2.88]}, "largest_move_of_a_host_atom_Å": 2.29, "the_cell's_moment_μB": 0, "highest_filled_orbital": {"eV": 2.0, "percent_on_the_guest": 71}, "lowest_empty_orbital": {"eV": 6.04, "percent_on_the_guest": 2}}}}, "HSE06": {"moments_and_shares": "Hirshfeld's and Voronoi's, in our DFT code", "by_charge": {"+3": {"nearest_atoms_Å": {"N": [2.07, 2.07], "O": [2.19, 2.24]}, "largest_move_of_a_host_atom_Å": 0.33, "the_cell's_moment_μB": 0, "highest_filled_orbital": {"eV": -0.29, "percent_on_the_guest": 0}, "lowest_empty_orbital": {"eV": 3.48, "percent_on_the_guest": 48}}, "+2": {"nearest_atoms_Å": {"O": [2.04, 2.64], "N": [2.09, 2.36]}, "largest_move_of_a_host_atom_Å": 0.3, "the_cell's_moment_μB": 1, "moment_on_the_guest_μB": 0.67, "highest_filled_orbital": {"eV": 0.53, "percent_on_the_guest": 58}, "lowest_empty_orbital": {"eV": 3.02, "percent_on_the_guest": 62}}, "+1": {"nearest_atoms_Å": {"O": [2.2], "N": [2.22, 2.36, 2.72]}, "largest_move_of_a_host_atom_Å": 0.47, "the_cell's_moment_μB": 0, "highest_filled_orbital": {"eV": 1.93, "percent_on_the_guest": 64}, "lowest_empty_orbital": {"eV": 5.28, "percent_on_the_guest": 46}}, "0": {"nearest_atoms_Å": {"O": [2.1, 2.26], "Si": [2.6, 2.61]}, "largest_move_of_a_host_atom_Å": 0.29, "the_cell's_moment_μB": 1, "moment_on_the_guest_μB": 0.69, "highest_filled_orbital": {"eV": 2.51, "percent_on_the_guest": 49}, "lowest_empty_orbital": {"eV": 4.47, "percent_on_the_guest": 62}}, "-1": {"nearest_atoms_Å": {"O": [1.78], "Si": [2.27, 2.28], "N": [2.89]}, "largest_move_of_a_host_atom_Å": 2.27, "the_cell's_moment_μB": 0, "highest_filled_orbital": {"eV": 1.33, "percent_on_the_guest": 42}, "lowest_empty_orbital": {"eV": 6.33, "percent_on_the_guest": 29}}, "-3": {"nearest_atoms_Å": {"Si": [2.2, 2.2], "N": [2.87, 2.87]}, "largest_move_of_a_host_atom_Å": 2.28, "the_cell's_moment_μB": 0, "highest_filled_orbital": {"eV": 2.34, "percent_on_the_guest": 62}, "lowest_empty_orbital": {"eV": 7.0, "percent_on_the_guest": 1}}}}, "DD-RSH-CAM": {"moments_and_shares": "Hirshfeld's and Voronoi's, in our DFT code", "by_charge": {"+3": {"nearest_atoms_Å": {"N": [2.04, 2.05], "O": [2.14, 2.26]}, "largest_move_of_a_host_atom_Å": 0.36, "the_cell's_moment_μB": 0, "highest_filled_orbital": {"eV": -0.32, "percent_on_the_guest": 0}, "lowest_empty_orbital": {"eV": 4.94, "percent_on_the_guest": 49}}, "+2": {"nearest_atoms_Å": {"O": [2.02, 2.64], "N": [2.04, 2.36]}, "largest_move_of_a_host_atom_Å": 0.26, "the_cell's_moment_μB": 1, "moment_on_the_guest_μB": 0.69, "highest_filled_orbital": {"eV": 0.56, "percent_on_the_guest": 60}, "lowest_empty_orbital": {"eV": 4.65, "percent_on_the_guest": 63}}, "+1": {"nearest_atoms_Å": {"N": [2.15, 2.35], "O": [2.17], "Si": [2.71]}, "largest_move_of_a_host_atom_Å": 0.4, "the_cell's_moment_μB": 0, "highest_filled_orbital": {"eV": 2.21, "percent_on_the_guest": 65}, "lowest_empty_orbital": {"eV": 7.09, "percent_on_the_guest": 45}}, "0": {"nearest_atoms_Å": {"O": [2.06, 2.3], "Si": [2.61, 2.61]}, "largest_move_of_a_host_atom_Å": 0.21, "the_cell's_moment_μB": 1, "moment_on_the_guest_μB": 0.71, "highest_filled_orbital": {"eV": 2.96, "percent_on_the_guest": 52}, "lowest_empty_orbital": {"eV": 6.23, "percent_on_the_guest": 63}}, "-1": {"nearest_atoms_Å": {"O": [1.76], "Si": [2.26, 2.29], "N": [2.86]}, "largest_move_of_a_host_atom_Å": 2.34, "the_cell's_moment_μB": 0, "highest_filled_orbital": {"eV": 1.63, "percent_on_the_guest": 47}, "lowest_empty_orbital": {"eV": 8.02, "percent_on_the_guest": 28}}, "-3": {"nearest_atoms_Å": {"Si": [2.19, 2.19], "N": [2.85, 2.85]}, "largest_move_of_a_host_atom_Å": 2.2, "the_cell's_moment_μB": 0, "highest_filled_orbital": {"eV": 2.75, "percent_on_the_guest": 64}, "lowest_empty_orbital": {"eV": 8.58, "percent_on_the_guest": 1}}}}}, "structure": {"host": {"relaxed_in": "r²SCAN", "relaxed_by": "our DFT code", "cell": {"a": 8.885, "b": 5.501, "c": 4.856}, "sites": [["Si", "8b", 0.1768, 0.1507, 0], ["O", "4a", 0, 0.2111, 0.0515], ["N", "8b", 0.2182, 0.1241, 0.6551]], "starting_structure": "a measured one from the Crystallography Open Database"}, "defect_in_r²SCAN": {"supercell_vectors_Å": [[8.885, -5.501, 0.0], [-8.885, -5.501, 0.0], [0.0, -5.501, -9.712]], "the_16_nearest_atoms_from_the_guest_by_charge_Å": {"+3": [["N", -1.78, 1.04, 0.47], ["N", 1.78, 1.05, 0.48], ["O", 0.0, 0.69, -2.09], ["O", 0.0, 0.49, 2.23], ["O", 0.0, -2.62, 0.07], ["Si", -2.92, -0.19, -0.23], ["Si", 2.92, -0.19, -0.23], ["Si", -1.62, 0.95, 2.27], ["Si", 1.62, 0.95, 2.27], ["O", 0.0, 2.97, 0.01], ["N", -2.44, -1.64, 0.57], ["N", 2.44, -1.64, 0.57], ["N", -2.44, -0.32, -1.86], ["N", 2.44, -0.31, -1.86], ["Si", -1.58, 2.71, -0.25], ["Si", 1.58, 2.71, -0.25]], "+2": [["O", -0.21, -2.06, -0.35], ["N", 2.02, -0.91, 0.16], ["N", 1.63, 1.71, 0.17], ["O", -0.22, 1.47, 2.17], ["N", -2.07, 1.72, 0.17], ["N", -2.57, -0.98, 0.17], ["Si", 2.68, 0.54, -0.63], ["Si", 1.4, -2.36, -0.64], ["Si", 1.38, 1.68, 1.92], ["Si", -1.85, -2.33, -0.62], ["O", -0.21, 1.29, -2.77], ["Si", -1.82, 1.66, 1.89], ["Si", -3.06, 0.51, -0.6], ["N", 2.29, 0.37, -2.28], ["Si", 2.57, -1.12, 1.86], ["N", 2.25, 0.38, 2.61]], "+1": [["O", 0.21, -2.18, -0.33], ["N", -2.06, -0.93, 0.09], ["N", -1.63, 1.73, 0.11], ["N", 2.05, 1.74, 0.13], ["N", 2.56, -0.98, 0.1], ["Si", -2.63, 0.53, -0.7], ["Si", -1.33, 1.66, 1.85], ["Si", -1.39, -2.36, -0.69], ["O", 0.23, 1.68, 2.3], ["Si", 1.83, -2.33, -0.66], ["Si", 1.8, 1.67, 1.85], ["Si", 3.02, 0.51, -0.66], ["O", 0.2, 1.32, -2.93], ["Si", -2.54, -1.12, 1.78], ["N", -2.31, 0.38, -2.36], ["N", -2.21, 0.37, 2.55]], "0": [["O", 0.0, 1.85, 1.01], ["O", 0.0, -1.53, -1.67], ["Si", 1.62, 1.96, 0.53], ["Si", -1.62, 1.96, 0.53], ["N", 2.61, -0.67, -1.21], ["N", -2.61, -0.67, -1.21], ["N", 2.62, 0.77, 1.29], ["N", -2.62, 0.77, 1.29], ["Si", 2.88, -0.76, 0.5], ["Si", -2.88, -0.76, 0.5], ["N", 1.99, -2.02, 1.28], ["N", -1.99, -2.02, 1.28], ["N", -1.98, 2.13, -1.15], ["N", 1.98, 2.13, -1.15], ["Si", 1.62, -1.88, -1.93], ["Si", -1.62, -1.88, -1.93]], "-1": [["O", -0.36, -0.53, 1.68], ["Si", 1.83, 1.33, -0.02], ["Si", -1.76, 1.44, -0.13], ["N", -2.82, 0.28, 0.62], ["N", 2.89, 0.18, 0.71], ["N", -1.83, -2.46, 0.62], ["N", 2.11, 1.55, -1.72], ["O", 0.09, -2.09, -2.34], ["Si", -2.87, -1.29, -0.13], ["N", -2.05, 1.66, -1.8], ["Si", -1.21, -2.04, 2.23], ["N", -2.47, -1.13, -1.81], ["Si", 3.05, -1.37, -0.05], ["N", 2.62, -1.22, -1.72], ["N", 2.07, -2.57, 0.73], ["N", -1.82, 2.99, 0.64]], "-3": [["Si", 1.67, -1.2, -0.71], ["Si", -1.67, -1.2, -0.7], ["N", 2.88, -0.07, 0.06], ["N", -2.88, -0.07, 0.06], ["O", 0.0, 2.37, 2.05], ["O", 0.0, -2.64, -1.93], ["N", -1.96, -2.74, 0.11], ["N", 1.96, -2.74, 0.11], ["Si", -2.96, 1.48, -0.68], ["Si", 2.96, 1.48, -0.68], ["N", -2.02, 2.72, 0.11], ["N", 2.02, 2.72, 0.11], ["Si", 2.96, -0.14, 1.76], ["Si", -2.97, -0.14, 1.76], ["N", -2.11, -1.46, -2.36], ["N", 2.11, -1.47, -2.36]]}}}, "notes": {"on all the methods": ["Charges from +3 to −5 were calculated, in a supercell of 80 atoms whose images lie 10.4 Å apart. There, at one mean-value k-point, away from Γ, VASP relaxed 159 defect structures with PBEsol, and then, with r²SCAN, the best at each charge that the defect held. A relaxation stops, often at its first step in the second functional, once it is predicted to gain under 4 meV more in the first or 8 meV in the second (16 after its first step), and that gain is counted. One that runs out of steps may have up to 50 meV left. The size correction (after Kumagai and Oba) uses a static permittivity of 5.4 to 6.5 by axis. Of the structures in PBEsol, 88 began from random places, at charges of +3, +2, +1, 0, −1, −2, −3 and −4, and two of these came to no usable end. Where PBEsol left other forms near the best there, the lowest few were relaxed in r²SCAN too. Last, ten in PBEsol began from the best structure of a nearby charge. That stage, with its finds carried to nearby charges, lowered the first supercell's own state by 0.09 eV at −2 and 0.91 eV at −3. Since the first supercell's size can decide between close structures, one more of them, at a charge of +3, was relaxed in r²SCAN in a larger one too. No clearly lower state came of that. After all that, two more structures were supplied, since other runs of ours suggested a lower state or a further stable charge. At −1 there was one that we had reached by relaxations, at this charge or others, from a structure that a separate search of ours by DFT had found for the same defect in another supercell. At −3 there was one that we had reached by relaxations, at this charge or others, from a structure that our searches by DFT had found for another guest in this crystal. Each was relaxed in r²SCAN in the first supercell and, if it was sound there, in the larger one, which decides. That lowered r²SCAN's own state by 0.17 eV at −1 and 0.44 eV at −3. Each form that we had reached so was also tried in PBEsol at any nearby charge where it seemed promising, and only the best were supplied.", "But for what was supplied, only its likeliest places and some random ones were calculated, so a lower one may have been missed.", "A guest that takes a host atom's site, and leaves that atom between the others, can count as this defect too, but the search often misses such forms. The values aren't compared with those of the two as separate defects, which may cost less.", "At a charge of −3 it has pushed one O so far that it may have taken that atom's site, and left that atom as the interstitial. The two may then cost less apart.", "Only the nearest neighbours are listed, so longer bonds may be left out.", "Every value leaves out spin–orbit coupling, which in r²SCAN hardly changes the host's gap.", "The host was relaxed with its symmetry kept. On a coarser k-mesh that both codes took, VASP's gap with the supercell's PAW files differs from our DFT code's in HSE06 by +0.005 eV (+0.1%), and in DD-RSH-CAM by +0.015 eV (+0.2%).", "DD-RSH-CAM's share of exact exchange comes from the electronic permittivity in r²SCAN, and wasn't made self-consistent. Fitted to the screening in the random-phase approximation on r²SCAN's bands, its inverse range is 1.41 Å⁻¹.", "The search can still miss a lower structure. In 91 settled defects of a random sample, twelve further random starting structures at each charge that they held lowered the least energy at some Fermi level by over 0.1 eV in 11, in r²SCAN's first supercell. The median of those falls was 0.4 eV (17% of the gap), and the largest 1.9 eV. Counting unstable charges too, 27 of 424 states fell by over 0.1 eV. This record's values include no such further random structures.", "At a charge of −2, the stage with random starts replaced the search's earlier state, for a gain of under 0.5 eV. That earlier state didn't go on to any larger supercell or hybrid, where it could be the lower. ", "To scale any error here, 0.1 eV is 1.5% of this crystal's gap in HSE06. The tests and other runs of ours that the methods' notes cite mostly used earlier builds of the programs."], "on r²SCAN": ["Aligned by the mean electrostatic potential, HSE06's valence-band top lies 0.72 eV below r²SCAN's, and its conduction-band bottom 0.27 eV above r²SCAN's, whose gap is 5.63 eV with the supercell's settings. Unless it is said below, a deep level stays put while those edges move, so its depth changes by that edge's shift.", "With r²SCAN, VASP also relaxed the states that are stable or nearly so in a larger supercell, of 160 atoms whose images lie 13.2 Å apart, and corrected them likewise. That changed their energies by −0.08 eV at +3, +0.01 eV at +2, +0.06 eV at +1, −0.02 eV at 0, −0.02 eV at −1, +0.03 eV at −2 and +0.59 eV at −3. The results include those changes, while the structures and the relaxation that follows a capture are the first cell's. Any other charge takes the change of the nearest one that was repeated. Counting from the valence-band top, the first cell alone gave (+3/+2) at 0.33 eV; (+2/+1) at 1.71 eV; (+1/0) at 3.41 eV; (0/−1) at 3.81 eV; (−1/−3) at 4.46 eV. A still larger cell might move (−1/−3) by up to as much again, either way.", "The level (−1/−3) takes more than one electron at once (negative U), and there the charge −2 lies 0.41 eV higher.", "At a charge of −3, it has 2 Si at 2.18 Å, and one O atom has moved 2.3 Å away from it. At a charge of −1, it has 1 O at 1.80 Å, and one O atom has moved 2.3 Å off its site. At a charge of 0, with one unpaired electron and 74% of the atoms' spin on one As, it has 2 O at 2.11 to 2.26 Å. At a charge of +1, it has 1 O at 2.21 Å and 4 N at 2.26 to 2.75 Å. At a charge of +2, with one unpaired electron and 72% of the atoms' spin on one As, it has 1 O at 2.10 Å and 2 N at 2.23 to 2.37 Å.", "At a charge of 0 the defect can capture a hole from the valence-band top, which frees 3.33 eV. Its luminescence isn't settled, since in one parabola the forces would account for under half of the relaxation within the cell (as where a bond forms or breaks, or more rarely where one k-point sets the two states' unlike orientations apart in energy). The atoms then move, by 11.2 amu^½ Å in mass-weighted distance. Any error in HSE06's gap passes into these energies.", "The study stops at a charge of +3, though the defect may have more electrons to lose. So a level may be missing, and the formation energy too high where the Fermi level is low.", "With the Fermi level at the valence-band top, the formation energy is 27.28 eV at a charge of −4 and 34.05 eV at −5. By these runs those charges are never stable, and in a larger cell the defect may not keep them.", "With the Fermi level less than 0.33 eV below the conduction-band bottom its energy is below zero, so it would form until it had pushed the Fermi level back.", "The size correction reaches 3.5 eV in the first supercell, so the energy at a charge of +3 and +2 is less sure. The level (+3/+2) lies inside r²SCAN's own valence band, and would leave the gap if it moved with that edge to HSE06's. Its structure at a charge of +3 isn't described here, and may differ by bonds that are broken or made. HSE06 often makes so wide a gap too narrow, by a few tenths of an eV or, in the widest, by over 2 eV, so levels may lie further from one edge or both than is given, and one just inside the true gap may be missed. The edges' error also passes into the formation energies of charged states, and of those with a shallow or localised carrier.", "The chemical potentials rest on energies at 0 K in r²SCAN, by our DFT code, of the elements, the host and any competing phases, each relaxed within its symmetry and searched for lower magnetic states in small cells. Those phases were picked from lists of known and predicted crystals by earlier calculations and learned potentials' estimates, so one may have been missed. Unmeasured cells that seem to be only the host with a little of the guest weren't counted."], "on HSE06": ["Our DFT code then relaxed the perfect cell and eleven of the defect's structures in HSE06, on the same lattice. The perfect cell's atoms hardly moved. The valence-band top and the gap of 6.60 eV are HSE06's by our DFT code for the crystal's own cell, whose atoms were relaxed likewise, but on a k-mesh and with its symmetry kept. That narrowed the gap by 0.02 eV.", "At each structure's end our DFT code searched for a lower electronic state, with the net spin free. The atoms were held in that search, so it can miss a state that is lower only once they have moved. For the states that count it found none more than 0.03 eV lower.", "Last, this hybrid relaxed the defect straight from each supplied structure. At −1 and −3 that gave the state that counts, whose gain on relaxing is from there.", "With r²SCAN, VASP also relaxed the states that are stable or nearly so in a larger supercell, of 160 atoms whose images lie 13.2 Å apart, and corrected them likewise. That changed their energies by −0.08 eV at +3, +0.01 eV at +2, +0.06 eV at +1, −0.02 eV at 0, −0.02 eV at −1, +0.03 eV at −2 and +0.59 eV at −3. HSE06 wasn't run in that cell, and its energies at those charges are given the same changes. A still larger cell might move a level by up to as much again, either way. Any other charge takes the change of the nearest one that was repeated.", "As the Fermi level rises through the gap, the defect's charge goes from +3 to +2, then +1, then 0, then −1, then −3. (+3/+2) lies 0.39 eV above the valence-band top and 6.21 eV below the conduction-band bottom. (+2/+1) lies 1.65 eV above the valence-band top and 4.94 eV below the conduction-band bottom. (+1/0) lies 3.32 eV above the valence-band top and 3.27 eV below the conduction-band bottom. (0/−1) lies 3.78 eV above the valence-band top and 2.82 eV below the conduction-band bottom. (−1/−3) lies 4.72 eV above the valence-band top and 1.88 eV below the conduction-band bottom. It takes more than one electron at once (negative U), and there the charge −2 lies 0.44 eV higher.", "Counting from the valence-band top, the study from r²SCAN's energies, in HSE06's gap of 6.62 eV on r²SCAN's structure, has (+3/+2) at 0.41 eV; (+2/+1) at 1.76 eV; (+1/0) at 3.33 eV; (0/−1) at 3.81 eV; (−1/−3) at 4.76 eV.", "At a charge of −3, it has 2 Si at 2.20 Å, and one O atom has moved 2.3 Å away from it. At a charge of −1, it has 1 O at 1.78 Å, and one O atom has moved 2.3 Å off its site. At a charge of 0, with one unpaired electron and 69% of the atoms' spin on one As, it has 2 O at 2.10 to 2.26 Å. At a charge of +1, it has 1 O at 2.20 Å and 3 N at 2.22 to 2.72 Å. At a charge of +2, with one unpaired electron and 67% of the atoms' spin on one As, it has 1 O at 2.04 Å and 2 N at 2.09 to 2.36 Å.", "The defect's own relaxation in HSE06 gained 0.04 eV at +3, 0.05 eV at +2, 0.02 eV at +1, 0.01 eV at 0, 0.01 eV at −1, 0.01 eV at −2, 0.01 eV at −3, 0.02 eV at −4 and 0.02 eV at −5.", "At a charge of 0 the defect can capture a hole from the valence-band top, which frees 3.32 eV. Its luminescence isn't settled, since in one parabola the forces would account for under half of the relaxation within the cell (as where a bond forms or breaks, or more rarely where one k-point sets the two states' unlike orientations apart in energy). The atoms then move, by 11.1 amu^½ Å in mass-weighted distance. Any error in HSE06's gap passes into these energies.", "The study stops at a charge of +3, though the defect may have more electrons to lose. So a level may be missing where the Fermi level is low.", "HSE06 often makes so wide a gap too narrow, by a few tenths of an eV or, in the widest, by over 2 eV, so levels may lie further from one edge or both than is given, and one just inside the true gap may be missed."], "on DD-RSH-CAM": ["Our DFT code then relaxed the perfect cell and eleven of the defect's structures in DD-RSH-CAM, on the same lattice. The perfect cell's atoms moved by up to 0.09 Å, which gained 0.27 eV, and the defect's structures were given the same moves beforehand. The valence-band top and the gap of 8.13 eV are DD-RSH-CAM's by our DFT code for the crystal's own cell, whose atoms were relaxed likewise, but on a k-mesh and with its symmetry kept. That narrowed the gap by 0.09 eV. DD-RSH-CAM's share of exact exchange falls from 100% at short range to 31% at long range, which is the inverse of the crystal's electronic permittivity, and is half way between at 0.3 Å.", "At each structure's end our DFT code searched for a lower electronic state, with the net spin free. The atoms were held in that search, so it can miss a state that is lower only once they have moved. For the states that count it found none more than 0.03 eV lower.", "Last, this hybrid relaxed the defect straight from each supplied structure. At −1 and −3 that gave the state that counts, whose gain on relaxing is from there.", "With r²SCAN, VASP also relaxed the states that are stable or nearly so in a larger supercell, of 160 atoms whose images lie 13.2 Å apart, and corrected them likewise. That changed their energies by −0.08 eV at +3, +0.01 eV at +2, +0.06 eV at +1, −0.02 eV at 0, −0.02 eV at −1, +0.03 eV at −2 and +0.59 eV at −3. DD-RSH-CAM wasn't run in that cell, and its energies at those charges are given the same changes. A still larger cell might move a level by up to as much again, either way. Any other charge takes the change of the nearest one that was repeated.", "As the Fermi level rises through the gap, the defect's charge goes from +3 to +2, then +1, then 0, then −1, then −3. (+3/+2) lies 1.09 eV above the valence-band top and 7.04 eV below the conduction-band bottom. (+2/+1) lies 2.61 eV above the valence-band top and 5.52 eV below the conduction-band bottom. (+1/0) lies 4.41 eV above the valence-band top and 3.72 eV below the conduction-band bottom. (0/−1) lies 4.79 eV above the valence-band top and 3.34 eV below the conduction-band bottom. (−1/−3) lies 5.82 eV above the valence-band top and 2.30 eV below the conduction-band bottom. It takes more than one electron at once (negative U), and there the charge −2 lies 0.37 eV higher.", "Counting from the valence-band top, the study from r²SCAN's energies, in HSE06's gap of 6.6 eV, has (+3/+2) at 0.41 eV; (+2/+1) at 1.76 eV; (+1/0) at 3.33 eV; (0/−1) at 3.81 eV; (−1/−3) at 4.76 eV. That puts (+3/+2) 6.20 eV, (+2/+1) 4.86 eV, (+1/0) 3.29 eV, (0/−1) 2.80 eV and (−1/−3) 1.85 eV below HSE06's conduction-band bottom.", "At a charge of −3, it has 2 Si at 2.19 Å, and one O atom has moved 2.2 Å away from it. At a charge of −1, it has 1 O at 1.76 Å, and one O atom has moved 2.3 Å off its site. At a charge of 0, with one unpaired electron and 71% of the atoms' spin on one As, it has 2 O at 2.06 to 2.30 Å. At a charge of +1, it has 2 N at 2.15 to 2.35 Å and 1 O at 2.17 Å. At a charge of +2, with one unpaired electron and 68% of the atoms' spin on one As, it has 1 O at 2.02 Å and 2 N at 2.04 to 2.36 Å.", "The defect's own relaxation in DD-RSH-CAM gained 0.15 eV at +3, 0.16 eV at +2, 0.11 eV at +1, 0.08 eV at 0, 0.19 eV at −1, 0.20 eV at −2, 0.13 eV at −3, 0.23 eV at −4 and 0.25 eV at −5.", "At a charge of 0 the defect can capture a hole from the valence-band top, which frees 4.41 eV. Its luminescence isn't settled, since in one parabola the forces would account for under half of the relaxation within the cell (as where a bond forms or breaks, or more rarely where one k-point sets the two states' unlike orientations apart in energy). The atoms then move, by 11.3 amu^½ Å in mass-weighted distance. Any error in DD-RSH-CAM's gap passes into these energies.", "The study stops at a charge of +3, though the defect may have more electrons to lose. So a level may be missing where the Fermi level is low.", "In our tests on oxides of Zn, Cd or main-group metals, DD-RSH-CAM's gap was usually wider than the measured one, in nine of them by 0.7 eV on average. So this gap may be too wide, and levels may lie nearer one edge or both than is given."]}, "run_times": ["HSE06 single point, with a search for lower states, in our DFT code, 2 runs (80 to 81 atoms): 199 to 276 s each on 8 vCPUs (AMD EPYC, Intel Xeon).", "HSE06 relaxation, with a search for lower states, in our DFT code, 6 runs (80 to 81 atoms): 94 to 2,031 s each on 8 vCPUs (AMD EPYC, AMD EPYC 9755, Intel Xeon).", "HSE06 band edges of the host in our DFT code (10 atoms): 11 s on 16 vCPUs (AMD EPYC).", "HSE06 relaxation of the host's own cell in our DFT code (10 atoms): 100 s on 8 vCPUs (Intel Xeon).", "HSE06 band edges of the host in our DFT code (10 atoms): 27 s on 8 vCPUs (Intel Xeon).", "HSE06 relaxation, with a search for lower states, in our DFT code, 7 runs (81 atoms): 13 to 23 s each on one H200.", "DD-RSH-CAM single point, with a search for lower states, in our DFT code, 2 runs (80 to 81 atoms): 174 to 254 s each on 8 vCPUs (AMD EPYC).", "DD-RSH-CAM relaxation, with a search for lower states, in our DFT code, 6 runs (80 to 81 atoms): 207 to 1,358 s each on 8 vCPUs (AMD EPYC, AMD EPYC 9755, Intel Xeon).", "DD-RSH-CAM band edges of the host in our DFT code (10 atoms): 16 s on 16 vCPUs (AMD EPYC).", "DD-RSH-CAM relaxation of the host's own cell in our DFT code (10 atoms): 52 s on 8 vCPUs (AMD EPYC).", "DD-RSH-CAM band edges of the host in our DFT code (10 atoms): 79 s on 8 vCPUs (Intel Xeon).", "DD-RSH-CAM relaxation, with a search for lower states, in our DFT code, 7 runs (81 atoms): 21 to 48 s each on one H200.", "HSE06 single point of a reference in our DFT code (2 atoms): 57 s on 8 vCPUs (AMD EPYC).", "r²SCAN single point, with a search for lower states, in our DFT code, 7 runs (80 to 81 atoms): 37 to 124 s each on 8 vCPUs (AMD EPYC, AMD EPYC 9755, Intel Xeon).", "r²SCAN single point of a reference in our DFT code (2 atoms): 6 s on 8 vCPUs (AMD EPYC).", "G₀W₀ of the host in our DFT code (10 atoms): 10 s on 16 vCPUs (AMD EPYC).", "G₀W₀ of a doped supercell in our DFT code, 4 runs (81 atoms): 42 to 125 s each on 16 vCPUs (AMD EPYC, AMD EPYC 9755)."]}